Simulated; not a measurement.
{"material": "amorphous Sn₇₂Al₁₉Ga₉ oxide", "family": "amorphous oxide semiconductors", "design": {"base": "Sn", "second": "Al", "second_percent": 19, "third": "Ga", "third_percent": 9, "fourth": null, "fourth_percent": 0}, "nominal_atomic_percent": {"Al": 6.64, "Ga": 3.15, "O": 65.03, "Sn": 25.17}, "method": "One cell of this glass, which learned potentials quenched from the melt and DFT then relaxed. One cell's values scatter about the glass's. Springs kept the hot anions from pairing. So fast a quench leaves more disorder than a real glass has, and the composition may really crystallise or unmix. VASP then calculated the cells in r²SCAN+rVV10 at one k-point, without spin. A cell counts as relaxed if no force is over 0.15 eV/Å. A learned potential proposes how the ions follow a strain or a field, and directions in which it slides are pinned. That can leave one cell's modulus a fifth too high. The moduli are Voigt's averages, an upper bound. Neighbours are counted within 1.32 times the cation's usual distance to its three nearest anions, and their means are over the cations. The mean bond length averages each kind of bond's median. The formation energy is from the elements' crystals and molecules, whose runs had their own cutoff and k-meshes, with no correction. The electrons' responses are plain r²SCAN's. The spectrum is of independent electrons on a finer mesh, with the empty bands raised by HSE06's shift. Tauc's line is fitted where α is 30,000 to 200,000 per cm, and no gap is given where it ends well below the cells' lowest transitions. The index is at 633 nm, from ε∞ in a finite field, with that spectrum's dispersion.", "check_against_measurements": {"summary": "Against measurements on dense films and bulk glasses of oxides and oxynitrides, this method's mean error, and its root-mean-square error in a change, were: density 1% low and 5% (45 cases); Young's modulus 18% low and 21% (29 cases); index 1% high and 3% (34 cases); dielectric constant κ 3% low and 37% (76 cases); Tauc gap 13% low and 23% (31 cases, and 1 with no value). Over amorphous materials of all sorts, they were 1% high and 2% for 50 bond lengths, and 1% high and 13% for 53 coordination numbers. No formation energy or thermal conductivity was compared.", "properties": {"density": {"bar": "met", "least_change_taken_as_resolved": "12%"}, "Young's modulus": {"bar": "missed, with an error in a change of 21% (23% among films), against a bar of 11% and 64% for predicting no change", "least_change_taken_as_resolved": "26%"}, "refractive index": {"bar": "missed, with an error in a change of 4.1% among films, against a bar of 3.5% and 19% for predicting no change", "least_change_taken_as_resolved": "7%"}, "dielectric constant κ": {"bar": "missed, with an error in a change of 37% (45% among films), against a bar of 15% and 90% for predicting no change", "least_change_taken_as_resolved": "57%"}, "mean bond length": {"bar": "missed, with an error in a change of 2.7% among films, against a bar of 2% and 22% for predicting no change", "least_change_taken_as_resolved": "4%"}, "mean coordination number": {"bar": "missed, with an error in a change of 13% (15% among films), against a bar of 10% and 69% for predicting no change", "least_change_taken_as_resolved": "17%"}}}, "atoms_in_the_cell": {"Al": 7, "Ga": 3, "O": 67, "Sn": 26}, "density_g_per_cm3": 5.992, "youngs_modulus_gpa": 134.184, "mean_coordination": 5.5, "mean_bond_length_angstrom": 2.011, "formation_energy_ev_per_atom": -2.006, "bulk_modulus_gpa": 112.411, "shear_modulus_gpa": 51.568, "failures": [], "structure_from_the_learned_potential": {"cubic_cell_side_angstrom": 10.83, "positions_angstrom": {"Al": [[5.726, 3.869, 8.515], [6.544, 10.609, 8.188], [3.871, 3.079, 2.325], [0.811, 1.34, 6.866], [10.661, 9.627, 3.416], [9.437, 6.791, 8.789], [5.363, 9.719, 2.221]], "Ga": [[5.424, 7.702, 4.93], [2.58, 2.279, 4.604], [3.886, 1.613, 7.348]], "O": [[5.549, 5.571, 2.226], [10.689, 2.03, 8.184], [10.684, 4.242, 6.909], [3.691, 10.335, 2.452], [10.029, 5.183, 9.233], [8.324, 0.333, 8.225], [2.808, 1.126, 0.024], [2.987, 3.028, 6.387], [10.715, 6.878, 7.471], [4.348, 8.157, 9.144], [2.121, 5.616, 2.213], [0.096, 8.24, 4.675], [6.935, 10.381, 6.295], [0.822, 2.112, 5.277], [10.795, 10.78, 1.83], [2.382, 8.894, 5.983], [0.738, 5.046, 4.463], [7.679, 7.98, 1.908], [7.987, 6.518, 7.714], [0.569, 2.758, 0.654], [9.552, 2.769, 3.269], [4.461, 2.6, 8.806], [2.313, 7.87, 3.254], [9.47, 7.996, 10.035], [6.113, 3.615, 10.354], [10.636, 0.238, 10.037], [3.612, 4.035, 0.805], [8.299, 1.733, 1.281], [4.734, 9.433, 5.211], [9.238, 10.593, 4.168], [7.879, 4.626, 1.643], [1.353, 10.54, 3.751], [6.493, 0.835, 9.747], [4.705, 10.681, 7.83], [2.379, 2.138, 2.708], [2.178, 1.02, 7.94], [10.647, 5.183, 1.422], [5.068, 1.951, 1.732], [0.056, 10.595, 6.613], [5.581, 4.463, 6.636], [9.039, 2.849, 10.12], [9.315, 6.353, 3.798], [8.923, 2.071, 6.033], [8.487, 4.638, 5.51], [10.558, 8.263, 2.167], [1.727, 9.246, 0.435], [5.024, 5.452, 8.97], [7.021, 6.889, 4.648], [5.658, 9.613, 0.562], [7.42, 3.468, 7.956], [3.851, 3.656, 4.017], [1.886, 8.689, 8.388], [1.726, 3.745, 9.397], [1.602, 6.235, 9.976], [9.161, 8.653, 6.51], [3.957, 6.889, 0.591], [6.799, 2.132, 4.242], [5.646, 1.834, 6.515], [6.885, 8.952, 8.876], [5.098, 8.174, 3.063], [5.181, 7.606, 6.8], [4.167, 6.329, 4.617], [3.585, 0.752, 5.051], [8.555, 10.07, 0.465], [6.488, 10.655, 3.263], [2.632, 5.863, 7.021], [6.79, 6.675, 10.363]], "Sn": [[2.688, 7.904, 10.177], [8.896, 10.746, 6.283], [10.498, 9.322, 0.386], [3.735, 8.986, 7.427], [3.8, 6.665, 2.622], [0.502, 8.613, 6.655], [10.277, 3.624, 4.97], [8.182, 1.142, 3.131], [7.092, 3.202, 5.948], [0.476, 6.583, 3.158], [1.153, 5.27, 8.144], [9.475, 3.509, 1.279], [7.268, 8.592, 0.075], [5.632, 0.478, 5.012], [1.961, 0.39, 1.784], [8.581, 0.897, 10.179], [5.0, 1.868, 10.622], [6.106, 7.104, 8.47], [7.563, 6.232, 2.705], [3.773, 4.779, 5.795], [9.363, 3.532, 8.277], [1.213, 1.737, 9.716], [1.587, 4.608, 0.51], [2.97, 9.545, 4.189], [5.32, 5.312, 0.219], [8.717, 6.784, 5.727]]}}, "structure_relaxed_by_dft": {"cubic_cell_side_angstrom": 10.809, "positions_angstrom": {"Al": [[5.714, 3.855, 8.505], [6.528, 10.583, 8.165], [3.886, 3.081, 2.33], [0.81, 1.324, 6.844], [10.634, 9.611, 3.415], [9.409, 6.767, 8.792], [5.345, 9.712, 2.21]], "Ga": [[5.416, 7.702, 4.915], [2.57, 2.3, 4.603], [3.877, 1.605, 7.319]], "O": [[5.55, 5.548, 2.241], [10.675, 2.032, 8.153], [10.642, 4.259, 6.885], [3.68, 10.337, 2.457], [10.009, 5.166, 9.234], [8.311, 0.32, 8.202], [2.819, 1.116, 0.017], [2.962, 3.054, 6.393], [10.689, 6.864, 7.474], [4.338, 8.138, 9.134], [2.127, 5.59, 2.21], [0.121, 8.229, 4.663], [6.914, 10.351, 6.27], [0.808, 2.107, 5.264], [10.761, 10.771, 1.832], [2.378, 8.861, 5.971], [0.762, 5.009, 4.433], [7.652, 7.966, 1.909], [7.969, 6.493, 7.707], [0.58, 2.73, 0.661], [9.528, 2.766, 3.252], [4.452, 2.586, 8.791], [2.309, 7.853, 3.223], [9.457, 7.983, 10.02], [6.111, 3.597, 10.339], [10.614, 0.233, 10.008], [3.622, 4.017, 0.8], [8.263, 1.734, 1.268], [4.715, 9.429, 5.201], [9.215, 10.57, 4.156], [7.871, 4.632, 1.617], [1.347, 10.528, 3.746], [6.484, 0.836, 9.714], [4.697, 10.652, 7.814], [2.384, 2.155, 2.703], [2.175, 0.993, 7.916], [10.632, 5.17, 1.412], [5.076, 1.938, 1.741], [0.055, 10.564, 6.597], [5.563, 4.459, 6.628], [9.036, 2.843, 10.099], [9.314, 6.34, 3.802], [8.89, 2.06, 6.01], [8.447, 4.627, 5.474], [10.545, 8.249, 2.16], [1.727, 9.24, 0.438], [5.008, 5.434, 8.961], [7.01, 6.876, 4.643], [5.635, 9.605, 0.548], [7.404, 3.463, 7.938], [3.873, 3.662, 4.017], [1.864, 8.674, 8.383], [1.723, 3.729, 9.373], [1.609, 6.216, 9.966], [9.135, 8.626, 6.483], [3.96, 6.871, 0.59], [6.779, 2.14, 4.218], [5.649, 1.821, 6.51], [6.87, 8.928, 8.852], [5.076, 8.169, 3.05], [5.162, 7.585, 6.785], [4.147, 6.332, 4.611], [3.57, 0.773, 5.078], [8.532, 10.051, 0.471], [6.48, 10.627, 3.254], [2.622, 5.889, 7.013], [6.789, 6.655, 10.345]], "Sn": [[2.681, 7.89, 10.166], [8.875, 10.719, 6.267], [10.475, 9.31, 0.387], [3.721, 8.965, 7.419], [3.8, 6.641, 2.613], [0.503, 8.588, 6.647], [10.25, 3.617, 4.952], [8.16, 1.139, 3.113], [7.068, 3.195, 5.931], [0.485, 6.571, 3.151], [1.149, 5.26, 8.132], [9.461, 3.501, 1.267], [7.247, 8.577, 0.072], [5.613, 0.48, 4.995], [1.947, 0.414, 1.784], [8.559, 0.894, 10.152], [4.99, 1.853, 10.609], [6.086, 7.079, 8.452], [7.559, 6.22, 2.707], [3.759, 4.794, 5.793], [9.345, 3.526, 8.261], [1.215, 1.722, 9.688], [1.594, 4.586, 0.511], [2.953, 9.512, 4.174], [5.332, 5.298, 0.23], [8.694, 6.753, 5.73]]}}, "run_times": ["melt and quench on the learned potential PET-MAD-S 1.6 (with VASP's single points, to correct its pressure), 6 runs (100 to 103 atoms): 2,192 to 3,710 s each on 16 vCPUs (AMD EPYC, Intel Xeon).", "r²SCAN+rVV10 relaxation in VASP, 6 runs (100 to 103 atoms): 725 to 851 s each on 16 vCPUs (AMD EPYC, Intel Xeon).", "r²SCAN response to a field in VASP, 4 runs (100 to 103 atoms): 2,533 to 3,482 s each on 16 vCPUs (AMD EPYC).", "r²SCAN+rVV10 force constants in VASP, 4 runs (100 to 103 atoms): 1,398 to 1,709 s each on 16 vCPUs (AMD EPYC, Intel Xeon).", "r²SCAN+rVV10 elastic constants in VASP, 6 runs (100 to 103 atoms): 2,372 to 4,197 s each on 16 vCPUs (AMD EPYC).", "HSE06 levels in VASP, 4 runs (100 to 103 atoms): 211 to 386 s each on 16 vCPUs (AMD EPYC, Intel Xeon).", "r²SCAN optical spectrum in VASP, 4 runs (100 to 103 atoms): 1,536 to 2,420 s each on 16 vCPUs (AMD EPYC)."]}